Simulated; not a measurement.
{"formula": "LiNb3O8", "space_group": "Cmcm", "property": "point defect", "of": {"defect": "Nb on Li's site"}, "method": {"name": "DD-RSH-CAM supercell at one k-point, with the atoms held where r²SCAN left them after a search in PBEsol, and corrected for its size", "program": "VASP 6.6.1, with our DFT code for the band gap and the permittivities, and pydefect 0.10.1 for the correction"}, "notes": ["Charges from +4 to +2 were calculated, in a supercell of 72 atoms whose images lie 9.6 Å apart. There, at one mean-value k-point, away from Γ, VASP relaxed twelve defect structures with PBEsol, and then, with r²SCAN, the best at each charge that the defect held. A relaxation stops, often at its first step in the second functional, once it is predicted to gain under 4 meV more in the first or 8 meV in the second, and that gain is counted. One that runs out of steps may have up to 50 meV left. The size correction (after Kumagai and Oba) uses a static permittivity of 7 to 22 by axis.", "Where Nb has a partly filled d or f shell, its levels are less sure, since its structures and spins come from semilocal functionals, and a hybrid too can misplace such a shell.", "Each charge's spin was chosen at a k-point that splits degenerate levels, and in PBEsol unless another came close there, so a higher one may be the true one. Only the nearest neighbours are listed, so longer bonds may be left out.", "The remaining notes are on the crystal's structure and ground state.", "In a wide-gap oxide of Ti, V, Nb, Ta, Mo or W, the gap in r²SCAN is typically 0 to 15% below the measured edge of absorption, by our tests."], "caution": "Some of these results are doubtful; see the notes after them.", "structure": {"cell": {"a": 3.804, "b": 20.675, "c": 8.832}, "sites": [["Li", "4c", 0, 0.0139, 0.25], ["Nb", "4c", 0, 0.2596, 0.25], ["Nb", "8f", 0, 0.1274, 0.5562], ["O", "4c", 0, 0.788, 0.25], ["O", "4c", 0, 0.9208, 0.25], ["O", "8f", 0, 0.0645, 0.0746], ["O", "8f", 0, 0.2039, 0.0919], ["O", "8f", 0, 0.3469, 0.0909]], "relaxed_in": "r²SCAN", "starting_structure": "a guess, made by putting other elements into another crystal's structure, and relaxing or resizing it with learned potentials"}, "values": {"host_band_gap_eV": 5.76, "stable_charges": null, "transition_levels": [{"charges": "+4/+3", "above_valence_band_eV": 3.71, "below_conduction_band_eV": 2.05}, {"charges": "+3/+2", "above_valence_band_eV": 4.39, "below_conduction_band_eV": 1.37}, {"charges": "+2/+1", "above_valence_band_eV": null, "below_conduction_band_eV": null}, {"charges": "+1/0", "above_valence_band_eV": null, "below_conduction_band_eV": null}]}, "ground_state": {"method": "r²SCAN", "program": "our DFT code", "energy_above_hull_meV_per_atom": 36, "magnetic_order": "none"}, "notes_on_the_results": {"notes": ["VASP then ran DD-RSH-CAM on three of the defect's structures and on the perfect cell, with the atoms held. Those are the states that were stable in r²SCAN or might become so, with any other spin that lay lowest in PBEsol but that neither of the two could hold, and the hybrid hasn't tested any other charge. The valence-band top is the perfect cell's highest level, moved by r²SCAN's step from its k-point to the true top, and the gap of 5.8 eV is DD-RSH-CAM's by our DFT code. DD-RSH-CAM's share of exact exchange falls from 100% at short range to 26% at long range, which is the inverse of the crystal's electronic permittivity, and is half way between at 0.4 Å. Where a band edge is made of d levels whose shell isn't full, DD-RSH-CAM's gap can be far too wide: by 1 to 3 eV in the monoxides from MnO to NiO (Liu et al., 2020, J. Phys.: Condens. Matter 32, 015502). In our tests it is 0.7 eV too wide in TiO₂, whose shell is empty, and in LiCoO₂, whose cobalt has no moment, it is 6.5 eV where HSE06 gives 4.2.", "The study in r²SCAN has these doubts. Whether a charge more negative than +1 is stable isn't known, since that turns on an energy that this method can't give. The hybrid ran only on its structures, so a level beside a charge of 0 isn't settled here either.", "As the Fermi level rises through the gap, the defect's charge seems to go from +4 to +3, then +2, then +1, then 0. (+4/+3) lies 3.71 eV above the valence-band top and 2.05 eV below the conduction-band bottom. (+3/+2) lies 4.39 eV above the valence-band top and 1.37 eV below the conduction-band bottom. (+2/+1) isn't settled: at a charge of +1, its electron might trap itself in so polar a crystal, and no distortion that would trap it was calculated. (+1/0) isn't settled: at a charge of +1, its electron might trap itself in so polar a crystal, and no distortion that would trap it was calculated. It isn't known whether the defect can turn negative.", "Counting from the valence-band top, the study from r²SCAN's energies, in HSE06's gap of 4.1 eV, has (+4/+3) at 2.95 eV; (+3/+1) not settled; (+1/0) not settled. That puts (+4/+3) 1.20 eV below HSE06's conduction-band bottom. Not all of that study's levels are settled.", "At a charge of +4, it has 4 O at 1.84 to 2.19 Å, where Li had 3 O at 1.87 to 1.92 Å, and lies 1.4 Å off the site, and 3 O atoms have moved 0.8 to 0.9 Å off their sites. At a charge of +3, with one unpaired electron and 70% of the atoms' spin on one Nb, it has 4 O at 1.88 to 2.24 Å, where Li had 3 O at 1.87 to 1.92 Å, and lies 1.4 Å off the site, and 3 O atoms have moved 0.7 to 0.8 Å off their sites. At a charge of +2, it has 4 O at 1.88 to 2.23 Å, where Li had 3 O at 1.87 to 1.92 Å, and lies 0.4 Å off the site, and 2 O atoms have moved 0.7 to 0.8 Å off their sites.", "At a charge of +4, DD-RSH-CAM leaves a force of 1.6 eV/Å, net of any in the perfect cell, on an atom, so that state might gain up to some tenths of an eV by relaxing.", "The remaining notes are on the crystal's structure and ground state.", "The crystal lies 36 meV per atom above another structure of this formula, a measured one (COD 9015591) in space group P2_1/c."], "on_the_method": {"known_error": "This sort of defect wasn't checked systematically, but donors' levels deeper than 0.1 eV were 0.4 eV from measured ones on average, and anion vacancies' 0.2 eV."}}, "run_times": {"this_property": ["Our DFT code, r²SCAN DFPT permittivity and Born charges with their ground state (24 atoms, 36 k-points, further k-points of its own for the field's response): 23 s on 16 vCPUs (AMD EPYC).", "Our DFT code, RPA@r²SCAN dielectric matrix at one q-point with its ground state (24 atoms, 3 k-points, 1,449 empty bands, 150 eV screening cutoff): 52 s on 16 vCPUs (AMD EPYC).", "Our DFT code, DD-RSH-CAM single point (24 atoms, 36 k-points): 2.4 min on 16 vCPUs (Intel Xeon).", "Our DFT code, DD-RSH-CAM's screened stand-in single point with band energies (24 atoms, 36 k-points, bands at 1 k-point): 1.9 min on 16 vCPUs (AMD EPYC).", "Our DFT code, r²SCAN single point (24 atoms, 36 k-points): 11 s on 4 vCPUs (AMD EPYC).", "Our DFT code, HSE06 single point with band energies (24 atoms, 36 k-points, bands at 1 k-point): 84 s on 16 vCPUs (AMD EPYC).", "Our DFT code, r²SCAN single point with band energies (24 atoms, 80 k-points, bands at 4 k-points): 22 s on 4 vCPUs (AMD EPYC).", "Our DFT code, r²SCAN DFPT Γ-point phonons, permittivity and Born charges with their ground state (24 atoms, 36 k-points, further k-points of its own for the field's response): 49 s on 16 vCPUs (AMD EPYC).", "pydefect, finite-size charge corrections, 18 runs: 2 to 4 s each on 4 vCPUs, summing to 42 s.", "Its runs, timed or not, include those on the perfect crystal, and the semilocal search for the defect's structures."]}}